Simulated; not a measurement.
{"defect": "interstitial H", "place": "1.1 Å from the electrode's outer plane at interface 1", "stack": "amorphous HfO₂ between Ru(0001) electrodes", "series": ["Interstitial H, in a stack of amorphous HfO₂ between Ru(0001) electrodes, by its depth", "Interstitials at interface 1, in a stack of amorphous HfO₂ between Ru(0001) electrodes, by the element", "Interstitial H at the interface, for amorphous HfO₂ between electrodes, by the electrode"], "model": "The clean cell has 204 atoms and an area of 95 Å², with sides of 9.8 and 9.8 Å. It repeats the electrode and the oxide with no vacuum, so it's a shorted capacitor with two interfaces, whose outer planes of metal are 19.0 Å apart. The electrode is 5 atomic planes of hcp Ru(0001). It has r²SCAN's lattice. The oxide has its exact formula, with no further oxygen for the electrode. So thin a glass lies partly in layers along the electrodes. The learned potential PET-MAD melted the oxide and cooled it over 19 ps to its bulk's density, with springs that kept the electrode whole and the layers from mixing. r²SCAN took the lowest of 2 such stacks, tried 14 local disturbances on it (none of the last round lowered it by over 0.06 eV), and relaxed its atoms and period. It is one model, and a real interface has many structures. A barrier comes from a straight line through the oxide's inner potentials, extended towards the metal, though in a glass they can bend. ", "method": "Plane-wave PAW DFT, with waves that fade out about a cutoff of 510 eV and end at 561, a shifted 2×2×1 k-mesh and 0.2 eV of Gaussian smearing, extrapolated to none. The meta-GGA r²SCAN relaxed all the atoms. The screened hybrid HSE06, the meta-GGA LAK and the GGA PBEsol are single points on its structures. Each functional's last run had a search for lower electronic states, and a free spin unless a note says otherwise. A hybrid gives the oxide the widest gap of these, and is the least suited to the metal. The learned potential PET-MAD tried it in 14 voids of this region, and relaxed 27 more starts around the best. r²SCAN relaxed 4 of the resulting forms. Before r²SCAN's lowest form was chosen, another learned potential relaxed 64 distortions of the best so far, and r²SCAN relaxed 1 of the new forms that it gave. The lattice is the clean stack's. Every formation energy includes r²SCAN's step to a 4×4×1 mesh, which is +0.00 eV. The oxide's band edges are its bulk's in the same functional, lined up by the potential at its inner atoms. A glass's lie in the tails of its bands. The cell is neutral, so any charge on the defect comes from the electrodes, whose Fermi level sets it. Every value is for this cell's 10.5 × 10¹³ defects per cm², with no correction to a lone defect. Inside the oxide that density favours smaller charges, lowers a positive defect's levels and raises a negative one's. No value has vibrations or temperature.", "known_errors": "Against 10 measured barriers for electrons, in stacks with stoichiometric interfaces, HSE06 was 1.34 eV off on average (42% of their size), mostly too low. That failed our check, as it did no better between like cases than predicting no change. Against 8 measured barriers for electrons, in stacks with oxidised interfaces, HSE06 was 0.80 eV off on average (25% of their size), mostly too low. That failed our check, as it did no better between like cases than predicting no change. A defect's shift of the barrier had the measured sign in 9 of 9 cases in HSE06, as a median over sites, though 7 of those medians were under 0.1 eV. No formation energy or size of a shift was checked. Where this model's barriers differ from a real gate's, a defect inside the oxide can take another charge there, and its energy differs by about its charge times that. In r²SCAN, doubling the cell's area (at one k-point) lowered the formation energies of charged defects inside the oxide by 0.07 to 0.21 eV in HfO₂ (four cases, averaging 3.5% of their mean size) and by 0.4 to 0.5 eV in SiO₂ (three, 23%). It moved two in amorphous Al₂O₃ by −0.1 and +0.7 eV, the second of which had rebuilt the small cell's glass, and two at an interface by up to 0.06 eV. A harder search, from other random starts, agreed within 0.02 eV in 22 of 23 sampled cases, and lowered one O vacancy in a glass by 1.4 eV (23%). Both used only PET-MAD. Further starts from another learned potential lowered 5 of 50 cases by over 0.1 eV, by a median of 0.4 eV (19%) and up to 4.8, and the method says whether this case had those. No search annealed, so a lower form can still be missed, above all in a glass.", "notes": ["With a free spin HSE06 makes a false magnet of this electrode (0.26 μB on its average atom), so its values here have no spin."], "conventions": "A formation energy exchanges atoms with H₂ molecules. Edges and peaks count from the Fermi level, and the near atoms' places from the defect, with z rising through the oxide from interface 1 to 2. The barrier runs from the Fermi level to the oxide's conduction edge. The bands' shift fades towards a far electrode because the two are shorted. The barrier's shift follows that of the bands back to the nearer interface, and a positive one raises the electrode's effective work function. A peak is one in the density of Kohn–Sham states on the oxide's atoms near the defect, between −5 and +2.8 eV, and isn't a charge transition level. An orbital of both spins that lay wholly on those atoms would count as two states.", "formation_energy_eV": {"HSE06": -0.54, "LAK": -0.35, "r²SCAN": -0.5, "PBEsol": -0.68}, "electron_barrier_of_the_clean_interface_eV": {"HSE06": 2.34, "LAK": 1.93, "r²SCAN": 1.87, "PBEsol": 1.6}, "shift_of_that_barrier_eV": {"HSE06": 0.02, "LAK": 0.01, "r²SCAN": 0.01, "PBEsol": 0.01}, "agreement_of_the_functionals": {"formation_energy": "the same sign in all, with a spread of 0.33 eV, or 64% of its mean size", "shift_of_the_barrier": "within 0.02 eV of zero in all, with a spread of 0.01 eV"}, "relaxed_structure": {"r²SCAN": {"bonds_angstrom": {"H205": {"Ru75": 1.84, "Ru61": 1.88, "Ru72": 1.95}}, "largest_move_of_a_host_atom_angstrom": {"within 5 Å": 0.06, "beyond": 0.03}, "near_atoms_angstrom": {"H205": [0.0, 0.0, 0.0], "Ru75": [-0.32, 1.45, -1.1], "Ru61": [-1.06, -1.08, -1.11], "Ru72": [1.54, -0.48, -1.1], "O132": [0.49, -2.52, 1.06], "O155": [-1.91, -0.57, 2.12], "O183": [2.8, 0.79, 0.79], "Ru64": [-2.88, 0.82, -1.17], "O125": [1.02, 2.16, 2.16], "Ru71": [2.34, 2.02, -1.11], "Ru73": [0.74, -3.04, -1.03], "Hf108": [-1.48, -2.52, 1.73], "Ru47": [-1.42, 0.38, -3.19], "Ru59": [0.45, -1.59, -3.11], "Ru58": [1.19, 1.0, -3.17], "Hf167": [-3.23, 1.04, 1.66], "Hf157": [-0.31, 3.54, 1.64]}}}, "other_minima_without_the_electronic_search": {"r²SCAN": [{"eV_higher": 0.03, "bonded_to": "one Hf and one Ru"}, {"eV_higher": 0.08, "bonded_to": "one Hf and one Ru"}, {"eV_higher": 0.55, "bonded_to": "one O"}]}, "electrons": {"HSE06": {"oxide_edges_nearest_the_defect_in_the_clean_stack_eV": {"valence": -3.22, "conduction": 2.34}, "those_edges_as_the_layer_of_defects_shifts_them_eV": {"valence": -3.2, "conduction": 2.36}, "peaks_that_it_adds_in_that_gap": "none found", "bader_electrons_gained_by_the_electrode": -0.22, "bader_charges": {"H205": -0.24, "Ru75": -0.03, "Ru61": -0.01, "Ru72": 0.16}, "their_changes_from_the_clean_stack": {"Ru75": 0.06, "Ru61": 0.05, "Ru72": 0.06}, "shift_of_the_oxide's_bands_eV_by_distance_from_that_interface": {"4 Å": 0.02, "7 Å": 0.01, "10 Å": 0.01, "13 Å": 0.0, "15 Å": 0.0}}, "LAK": {"oxide_edges_nearest_the_defect_in_the_clean_stack_eV": {"valence": -2.66, "conduction": 1.93}, "those_edges_as_the_layer_of_defects_shifts_them_eV": {"valence": -2.64, "conduction": 1.94}, "peaks_that_it_adds_in_that_gap": "none found", "bader_electrons_gained_by_the_electrode": -0.29, "bader_charges": {"H205": -0.31, "Ru75": 0.01, "Ru61": 0.02, "Ru72": 0.17}, "their_changes_from_the_clean_stack": {"Ru75": 0.09, "Ru61": 0.08, "Ru72": 0.08}, "spin_on_the_near_atoms_muB": 0.4, "shift_of_the_oxide's_bands_eV_by_distance_from_that_interface": {"4 Å": 0.01, "7 Å": 0.01, "10 Å": 0.0, "13 Å": 0.0, "15 Å": 0.0}}, "r²SCAN": {"oxide_edges_nearest_the_defect_in_the_clean_stack_eV": {"valence": -2.58, "conduction": 1.87}, "those_edges_as_the_layer_of_defects_shifts_them_eV": {"valence": -2.56, "conduction": 1.88}, "peaks_that_it_adds_in_that_gap": "none found", "bader_electrons_gained_by_the_electrode": -0.24, "bader_charges": {"H205": -0.26, "Ru75": -0.01, "Ru61": 0.0, "Ru72": 0.16}, "their_changes_from_the_clean_stack": {"Ru75": 0.07, "Ru61": 0.06, "Ru72": 0.07}, "spin_on_the_near_atoms_muB": 0.0, "shift_of_the_oxide's_bands_eV_by_distance_from_that_interface": {"4 Å": 0.01, "7 Å": 0.01, "10 Å": 0.0, "13 Å": 0.0, "15 Å": 0.0}}, "PBEsol": {"oxide_edges_nearest_the_defect_in_the_clean_stack_eV": {"valence": -2.29, "conduction": 1.6}, "those_edges_as_the_layer_of_defects_shifts_them_eV": {"valence": -2.28, "conduction": 1.61}, "peaks_that_it_adds_in_that_gap": "none found", "bader_electrons_gained_by_the_electrode": -0.19, "bader_charges": {"H205": -0.21, "Ru75": -0.03, "Ru61": -0.01, "Ru72": 0.15}, "their_changes_from_the_clean_stack": {"Ru75": 0.05, "Ru61": 0.04, "Ru72": 0.05}, "spin_on_the_near_atoms_muB": 0.0, "shift_of_the_oxide's_bands_eV_by_distance_from_that_interface": {"4 Å": 0.01, "7 Å": 0.0, "10 Å": 0.0, "13 Å": 0.0, "15 Å": 0.0}}}, "run_times": ["survey of an interstitial's places with the learned potential PET-MAD (205 atoms): 97 s on 16 vCPUs (AMD EPYC).", "search of the defect's forms with the learned potential PET-MAD (205 atoms): 281 s on 16 vCPUs (AMD EPYC).", "relaxation with r²SCAN, 6 runs (204 to 205 atoms): 102 to 461 s each on 16 vCPUs (AMD EPYC).", "single point with r²SCAN, 4 runs (204 to 205 atoms): 483 to 2,184 s each on 16 vCPUs (AMD EPYC).", "relaxations with a learned potential, and not DFT (205 atoms): 5 s on one shared H100.", "single point with HSE06, 2 runs (204 atoms): 66 to 1,235 s each on one H200.", "single point with HSE06 (205 atoms): 69 s on one H100.", "single point with LAK, 2 runs (204 to 205 atoms): 4,792 to 6,884 s each on 16 vCPUs (AMD EPYC).", "single point with PBEsol, 2 runs (204 to 205 atoms): 479 to 1,204 s each on 16 vCPUs (AMD EPYC)."]}